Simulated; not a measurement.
{"formula": "AgVP2S6", "space_group": "P2/c", "property": "vacancy", "of": {"defect": "S vacancy", "site": ["S", "4g", 0.2826, 0.1023, 0.9852], "charge": 0}, "method": {"name": "r²SCAN+rVV10 supercell, relaxed in a fixed cell", "program": "dft", "known_error": "In 25 pure metals the vacancy's energy was 0.3 eV from the measured one on average and up to 1.1 eV off, and five vacancies other than O's in compounds with a gap were 0.2 to 1.1 eV too low; no alloy or metallic compound was checked, and of magnetic compounds only two oxides, whose O vacancies were 0.3 and 0.9 eV too high."}, "notes": ["It is in an antiferromagnetic supercell of 60 atoms that repeats every 10.2 Å.", "In the compound the chemical potential of S is at most its element's, and wherever it is lower, the vacancy costs less by as much.", "Only the neutral defect was calculated, though in a crystal with a gap a charged one may cost less.", "An element's sites are numbered in the order in which the structure lists them.", "The remaining notes are on the crystal's structure and ground state.", "Without a U, the gap in r²SCAN+rVV10 of a compound with moments on an open d shell can be several times too narrow.", "r²SCAN+rVV10 can choose the wrong magnetic order, or give one to a crystal that really has none."], "caution": "The crystal's structure or ground state is in some doubt; see the notes after the results.", "structure": {"cell": {"a": 6.768, "b": 10.647, "c": 5.929, "beta": 106.64}, "sites": [["Ag", "2e", 0, 0.0642, 0.25], ["V", "2e", 0, 0.4183, 0.25], ["P", "4g", 0.1705, 0.2529, 0.8004], ["S", "4g", 0.2284, 0.421, 0.9911], ["S", "4g", 0.2402, 0.2694, 0.4883], ["S", "4g", 0.2826, 0.1023, 0.9852]], "relaxed_in": "r²SCAN+rVV10", "starting_structure": "a measured one from the Crystallography Open Database"}, "values": {"formation_energy_with_its_atom_put_in_its_element_eV": 0.8, "the_same_with_no_atom_moved_eV": 1.16, "element_as": "orthorhombic S₈ (space group Fddd)", "change_of_net_moment_muB": 0.0}, "ground_state": {"method": "r²SCAN+rVV10", "program": "dft", "energy_above_hull_meV_per_atom": 0, "magnetic_order": "antiferromagnetic"}, "notes_on_the_results": {"notes": ["Of the sites that DFT relaxed, the cheapest is S3.", "Relaxing moves the nearest atom, P, by 0.21 Å inwards.", "The crystal's gap in r²SCAN+rVV10 is 0.45 eV, and the vacancy leaves no level deep in it, and no free electrons or holes. Its filled levels lie in the valence band or near it, so any electrons that it frees lie that low, which doesn't rule out a deep donor.", "A learned potential (PET-OMat) gave DFT its first guesses, and found no other low minimum by pushing the atoms around this vacancy. From the undistorted crystal, DFT reached the same energy. Also relaxed: S2, 0.84 eV higher (its largest move is Ag's 0.56 Å). A further site was relaxed only with that potential, which puts S1 higher, though it can misrank them.", "The remaining notes are on the crystal's structure and ground state.", "Against the structure on which the magnetic orders were first compared, the lowest one's relaxation strains the crystal by up to 1.6% and shifts atoms by up to 0.13 Å."]}, "run_times": {"this_property": ["The learned potential PET-OMat, relaxations of a supercell with a vacancy (59 atoms, 3 defect positions): 46 s on 16 vCPUs (AMD EPYC).", "r²SCAN+rVV10 relaxation in a fixed cell, 5 runs (12 k-points, spin-polarised): from 98 s (60 atoms, 7 steps) to 3.9 min (59 atoms, 12 steps) on 16 vCPUs (AMD EPYC), summing to 14 min.", "r²SCAN+rVV10 single point, 5 runs (spin-polarised): from 16 s (20 atoms, 36 k-points) to 2.5 min (59 atoms, 36 k-points) on 16 vCPUs (AMD EPYC), summing to 5.8 min.", "Together these used 5.4 vCPU-hours.", "Its runs, timed or not, include those on the perfect crystal, but not any shared ones behind its element's energy."]}}